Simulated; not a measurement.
{"formula": "TaNb2Ru3", "space_group": "Pmma", "property": "Mössbauer parameters", "of": {"nucleus": "99Ru"}, "method": {"name": "r²SCAN", "program": "dft", "known_error": "In our tests its isomer shifts missed 11 measured ones by 0.06 mm/s on average, of a range of 1.9."}, "notes": ["The parameters are for atoms at rest. Velocities are for the γ ray of 89.4 keV. The coupling is eQVzz, for the excited level's tabulated quadrupole moment Q of +231 mb (Stone, IAEA, INDC(NDS)-0833, 2021). A site's number counts its element's sites in the structure's order.", "The hyperfine field rests on the calculated magnetic order, leaves out its orbital and dipolar parts, which can be as large, and isn't given as a value. In our tests on two oxides, with parallel spins, it was 0.9 and 2.9 times the measured one.", "The isomer shift is against Ru metal, from the density at the nucleus by a straight line that is fitted to the measured shifts of 11 sites. Four of those are complex ions, which we calculated in salts of our own choice. We haven't compared this nucleus's calculated couplings with measured ones.", "Spin–orbit coupling is left out, which can move the gradients at and beside Ta. In our tests it moved some heavy elements' by next to nothing, and Bi's in Bi₂Se₃ by over half.", "The gradients are those of the magnetic state, whose order, uneven filling of the orbitals or slight distortion can give a site a gradient or an asymmetry that the structure's symmetry forbids."], "caution": "The crystal's structure or ground state is in some doubt; see the notes after the results.", "values": {"sites": {"Ru1": {"isomer_shift_mm_per_s": -0.05, "quadrupole_coupling_mm_per_s": 0.21, "Vzz_1e21_V_per_m2": 2.67, "asymmetry": 0.19, "Vzz_axis": "along c", "contact_hyperfine_field_T": null}, "Ru2": {"isomer_shift_mm_per_s": 0.04, "quadrupole_coupling_mm_per_s": -0.32, "Vzz_1e21_V_per_m2": -4.16, "asymmetry": 0.48, "Vzz_axis": "at 65° to its shortest bond (to Ta)", "contact_hyperfine_field_T": null}}, "mean_isomer_shift_mm_per_s": 0.01}, "structure": {"cell": {"a": 13.656, "b": 3.065, "c": 4.527}, "sites": [["Ta", "2e", 0.25, 0, 0.1813], ["Nb", "4i", 0.0754, 0, 0.6914], ["Ru", "2f", 0.25, 0.5, 0.6775], ["Ru", "4j", 0.0945, 0.5, 0.1824]], "relaxed_in": "r²SCAN", "starting_structure": "a calculated one from the Open Quantum Materials Database"}, "ground_state": {"method": "r²SCAN", "program": "dft", "energy_above_hull_meV_per_atom": 5, "magnetic_order": "antiferromagnetic"}, "notes_on_the_results": {"notes": ["At Ru1 the calculation gives a contact hyperfine field of size 0.7 T.", "At Ru2 the calculation gives a contact hyperfine field of size 1.4 T.", "By Löwdin's projections, Ru1's d orbitals hold 7.32 electrons, and dxy + dx²−y² − (dxz + dyz)/2 − dz² is +0.05, with z along the axis of Vzz; Ru2's d orbitals hold 7.32 electrons, and dxy + dx²−y² − (dxz + dyz)/2 − dz² is −0.05, with z along the axis of Vzz. These counts move charge from anions to cations, so they compare only between sites with like neighbours, and to about 0.03 electron. A positive imbalance makes Vzz more positive, but uneven p orbitals, which aren't counted, often outweigh it.", "The remaining notes are on the crystal's structure and ground state.", "DFT often gives a metal weak moments that the real one lacks, so this one's may not be real."]}, "run_times": {"this_property": ["r²SCAN single point with electric field gradients, 2 runs (24 atoms, spin-polarised): 53 s (234 k-points) and 2.1 min (528 k-points) on 16 vCPUs (AMD EPYC).", "r²SCAN single point (24 atoms, 234 k-points, spin-polarised): 91 s on 16 vCPUs (Intel Xeon).", "Together these used 73 vCPU-minutes."]}}